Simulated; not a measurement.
{"formula": "Na2CaMgSb2", "space_group": "Pmc2_1", "property": "relaxed structure and formation energy", "method": {"name": "r²SCAN+rVV10", "program": "dft"}, "notes": ["A learned potential took the relaxation's first steps, and DFT finished it. No distortion of lower symmetry was looked for, except any that an order of spins or orbitals brings, so the crystal may be unstable against one.", "The values with spin–orbit coupling rest on a further run, with no atom moved. All the others leave it out.", "The hull is built from a list of measured and predicted phases of these elements, in the same method. Most of those were relaxed by a learned potential and then loosely by DFT, which in a few left the potential's cell as it was.", "A label such as Na1 counts that element's sites, in the structure's order.", "The formation energy is relative to bcc Na, fcc Ca, hcp Mg and rhombohedral Sb.", "Our list of phases has no other structure of this formula, so none was compared.", "The gap in r²SCAN+rVV10 is typically 20 to 30% too narrow, by our tests.", "With spin–orbit coupling a gap in r²SCAN+rVV10 is usually too narrow, so it needn't be nearer the real one than the gap without."], "values": {"formation_energy_eV_per_atom": -0.829, "energy_above_hull_meV_per_atom": 0, "cohesive_energy_eV_per_atom": 2.81, "band_gap_eV": 1.3, "gap_is_direct": false, "least_direct_gap_eV": 1.36, "density_g_per_cm3": 3.55, "volume_Å3_per_atom": 27.55, "magnetic_order": "none", "formation_energy_with_spin_orbit_eV_per_atom": -0.828, "band_gap_with_spin_orbit_eV": 1.16, "least_direct_gap_with_spin_orbit_eV": 1.24, "dimensions_of_bonding": 3, "is_polar": true, "nearest_neighbours_Å": {"Mg–Sb": 2.83, "Na–Sb": 3.07, "Ca–Sb": 3.15}, "neighbours": {"Na1": "4 Sb (1 at 3.07, 1 at 3.10 and 2 at 3.11 Å), 4 Na (2 at 3.50 and 2 at 3.55 Å), 2 Mg at 3.56 Å and 2 Ca at 3.69 and 3.76 Å", "Na2": "5 Sb (3 at 3.30 and 2 at 3.65 Å), 4 Na (2 at 3.50 and 2 at 3.55 Å), 2 Mg at 3.64 and 3.69 Å and 2 Ca at 4.04 Å", "Ca": "5 Sb (1 at 3.15, 2 at 3.28 and 2 at 3.29 Å), 4 Mg (2 at 3.45 and 2 at 3.74 Å), 4 Na (1 at 3.69, 1 at 3.76 and 2 at 4.04 Å) and 2 Ca at 4.02 Å", "Mg": "4 Sb (2 at 2.83, 1 at 2.93 and 1 at 2.96 Å), 4 Ca (2 at 3.45 and 2 at 3.74 Å) and 4 Na (2 at 3.56, 1 at 3.64 and 1 at 3.69 Å)", "Sb1": "2 Mg at 2.83 Å, 6 Na at 3.07 to 3.65 Å and 1 Ca at 3.15 Å", "Sb2": "2 Mg at 2.93 and 2.96 Å, 3 Na (2 at 3.11 and 1 at 3.30 Å) and 4 Ca (2 at 3.28 and 2 at 3.29 Å)"}, "lowest_mixture_of_other_formulas": [{"formula": "NaCaSb", "space_group": "Pnma", "share_of_atoms": 0.5, "formation_energy_eV_per_atom": -0.958, "structure_is_by_analogy": true}, {"formula": "NaMgSb", "space_group": "P4/nmm", "share_of_atoms": 0.5, "formation_energy_eV_per_atom": -0.644, "structure_is_from": "the Materials Project"}], "energy_above_that_mixture_meV_per_atom": -28}, "structure": {"cell": {"a": 4.706, "b": 9.037, "c": 7.773}, "sites": [["Na", "2a", 0, 0.1656, 0], ["Na", "2b", 0.5, 0.0827, 0.3184], ["Ca", "2a", 0, 0.4437, 0.3605], ["Mg", "2b", 0.5, 0.3129, 0.7021], ["Sb", "2a", 0, 0.1629, 0.601], ["Sb", "2b", 0.5, 0.3819, 0.0749]], "relaxed_in": "r²SCAN+rVV10", "before_relaxation": {"source": "a calculated one, made by putting other elements into a structure from the Materials Project or the Crystallography Open Database and relaxing it with the learned potential PET-OMat", "space_group": "Pmc2_1", "cell": {"a": 4.74, "b": 9.153, "c": 7.834}, "sites": [["Na", "2a", 0, 0.1666, 0], ["Na", "2b", 0.5, 0.0847, 0.3188], ["Ca", "2a", 0, 0.4424, 0.3612], ["Mg", "2b", 0.5, 0.3133, 0.7022], ["Sb", "2a", 0, 0.1625, 0.5998], ["Sb", "2b", 0.5, 0.3838, 0.0745]]}}, "notes_on_the_results": {"notes": ["The relaxed crystal is itself among the listed phases, one from our own calculations.", "No moments survive from a start with parallel spins.", "The band gap is indirect, from Γ to the zone-boundary point k = (0.5, 0.5, 0). The least direct gap lies at Γ. Here k is in the reciprocal axes of the conventional cell."], "on_the_method": {"known_error": "On compounds with a large volume per atom in our tests, it missed measured formation enthalpies by 0.06 eV per atom and volumes by 1.7% on average. Its competing phases and elements may have used any of our builds. Put on one zero, their energies agreed within 0.13 meV per atom in nine of ten, but about one magnetic run in fifty ended in another state."}}, "run_times": {"relaxation_and_ground_state": ["r²SCAN+rVV10 single point, 3 runs (12 atoms): from 11 s (24 k-points) to 37 s (128 k-points) on 4 vCPUs (Intel Xeon), summing to 84 s.", "r²SCAN+rVV10 relaxation (12 atoms, 45 k-points, 5 steps): 16 s on 16 vCPUs (Intel Xeon).", "r²SCAN+rVV10 single point with band energies (12 atoms, 45 k-points, bands at 67 k-points): 17 s on 16 vCPUs (Intel Xeon).", "r²SCAN+rVV10 single point with band energies, 2 runs (12 atoms, 45 k-points): 24 s (bands at 14 k-points) and 29 s (bands at 15 k-points) on 4 vCPUs (Intel Xeon).", "r²SCAN+rVV10+SOC single point with band energies, 2 runs (12 atoms, 24 k-points): 20 s (with a search for the band edges over many further k-points) and 27 s (bands at 13 k-points) on 16 vCPUs (Intel Xeon).", "Together these used 30 vCPU-minutes."]}}